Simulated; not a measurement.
{"formula": "Rb2NaBi", "space_group": "P6_3/mmc", "property": "band gap", "method": {"name": "HSE06, without phonons or spin–orbit coupling, but for the values that name the coupling", "program": "dft", "known_error": "In our tests on 27 semiconductors to which it gave under 1 eV, HSE06 missed the measured gap by 0.2 eV on average."}, "notes": ["The change that spin–orbit coupling makes to the gap is from HSE06 made self-consistent with it.", "In our tests on 16 gaps under 4 eV, HSE06 with the coupling was 0.2 eV narrower than measured on average, and it can be 1 eV narrower in an ionic crystal."], "caution": "Some of these results are doubtful; see the notes after them.", "structure": {"cell": {"a": 5.786, "c": 11.725}, "sites": [["Rb", "4f", "1/3", "2/3", 0.5856], ["Na", "2b", 0, 0, 0.25], ["Bi", "2c", "1/3", "2/3", 0.25]], "relaxed_in": "r²SCAN+rVV10", "starting_structure": "a calculated one, made by putting other elements into a structure from the Materials Project or the Crystallography Open Database and relaxing it with the learned potential PET-OMat"}, "values": {"band_gap_eV": 0.37, "gap_type": "direct", "valence_top_at": "Γ", "conduction_bottom_at": "Γ", "least_direct_gap_eV": 0.37, "band_gap_with_spin_orbit_eV": 0.0}, "ground_state": {"method": "r²SCAN+rVV10", "program": "dft", "energy_above_hull_meV_per_atom": 0, "band_gap_eV": 0.29, "band_gap_with_spin_orbit_eV": 0.0, "magnetic_order": "none"}, "notes_on_the_results": {"notes": ["With the coupling, any gap is under 0.05 eV."]}, "run_times": {"this_property": ["HSE06 single point with band energies, 9 runs (8 atoms): from 9 s (18 k-points, bands at 3 k-points) to 23 s (32 k-points, bands at 3 k-points) on 16 vCPUs, summing to 2.4 min.", "HSE06+SOC single point with band energies (8 atoms, 32 k-points, bands at 2 k-points): 2.5 min on 16 vCPUs (Intel Xeon).", "Together these used 78 vCPU-minutes."]}}